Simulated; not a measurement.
{"formula": "CuCo2Br6", "space_group": "C2/c", "property": "magnetic ground state among collinear orders", "method": {"name": "r²SCAN+U+rVV10 (U = 2.3 eV on Co)", "program": "dft", "known_error": "On oxides and halides with a U in our tests, it told rightly whether a magnet has a net moment or is an antiferromagnet in 158 of 184, missed measured ordered moments by 0.3 μB on average, and gave an order to 10 of 11 that really have none. Its competing phases and elements may have used any of our builds. Put on one zero, their energies agreed within 0.13 meV per atom in nine of ten, but about one magnetic run in fifty ended in another state."}, "notes": ["The moments are spins alone, and a site's is that within a sphere whose radius is about 0.4 of its atom's shortest bond.", "A label such as Br1 counts that element's sites, in the structure's order.", "r²SCAN binds monovalent Cu in halides too weakly against divalent Cu and the metal, by 0.3 to 0.5 eV for each Cu atom in our tests against measurement. So it makes the real CuCl, CuBr and CuI unstable, and halides with less Cu too stable."], "caution": "Some of these results are doubtful; see the notes after them.", "values": {"magnetic_order": "antiferromagnetic", "kind_of_order_is_decided_in_this_method": true, "net_moment_μB_per_formula_unit": 0.0, "site_moments_μB": {"Cu": [0.49, -0.49], "Co": [2.59, -2.59], "Br1": [0.11, -0.11]}, "list_of_orders": [{"order": "the ground state's order (spins opposed in all of the Co–Cu pairs at 3.77 Å, all of the Co–Co pairs at 3.93 Å, none of the Co–Cu pairs at 4.13 Å and all of the Co–Co pairs at 4.41 Å)", "energy_meV_per_magnetic_atom": -17.0}, {"order": "spins opposed in all of the Co–Cu pairs at 3.77 Å, all of the Co–Co pairs at 3.93 Å, all of the Co–Cu pairs at 4.13 Å and none of the Co–Co pairs at 4.41 Å", "energy_meV_per_magnetic_atom": -16.0}, {"order": "spins opposed in half of the Co–Cu pairs at 3.77 Å, all of the Co–Co pairs at 3.93 Å, half of the Co–Cu pairs at 4.13 Å and none of the Co–Co pairs at 4.41 Å", "energy_meV_per_magnetic_atom": -12.6}, {"order": "Co opposed to Cu (spins opposed in all of the Co–Cu pairs at 3.77 Å, none of the Co–Co pairs at 3.93 Å, all of the Co–Cu pairs at 4.13 Å and none of the Co–Co pairs at 4.41 Å)", "energy_meV_per_magnetic_atom": -9.3}, {"order": "parallel spins", "energy_meV_per_magnetic_atom": 0}]}, "structure": {"cell": {"a": 13.975, "b": 12.12, "c": 6.486, "beta": 114.46}, "sites": [["Cu", "4e", 0, 0.1797, 0.25], ["Co", "8f", 0.1958, 0.4087, 0.3224], ["Br", "8f", 0.1191, 0.0922, 0.5933], ["Br", "8f", 0.1194, 0.2454, 0.1025], ["Br", "8f", 0.1323, 0.4201, 0.6165]], "relaxed_in": "r²SCAN+U+rVV10 (U = 2.3 eV on Co)", "starting_structure": "a calculated one from the Alexandria database"}, "ground_state": {"method": "r²SCAN+U+rVV10", "program": "dft", "energy_above_hull_meV_per_atom": 79}, "notes_on_the_results": {"notes": ["By their coarse meshes of k-points, the list's energies can be several meV off.", "The crystal's relaxation moved far from the starting structure.", "Spins are opposed in all of the Co–Cu pairs at 3.79 Å and in all of the Co–Co pairs at 3.93 Å. The spins form (010) layers 1.1 to 2.2 Å apart, two up and two down.", "This is the lowest state found from 22 collinear starts. The list's distances and energies, per Cu or Co atom, are from rougher runs with fewer k-points, on the structure relaxed from parallel spins. With the two compared states relaxed and with the full k-points, this state lies 18.4 meV per Cu or Co atom below parallel spins. The list leaves out further states, from −12.3 up.", "The electrons with a U may settle in several states, and this is the lowest that a search found in this cell.", "The crystal has moments on Cu, which has no U, and in our tests on such compounds the gap in r²SCAN+U+rVV10 was typically a third of HSE06's."]}}